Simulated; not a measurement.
{"step": "Si–H + H₂O → Si–OH + H₂", "site": "a dangling bond on Si, backed by three Si", "place": "1.0 Å into the Si from interface 2, Si(001) under Si₂N₂O", "stack": "Si₂N₂O on Si(001)", "series": ["a molecule that takes the H off one passivated site (at H120, a dangling bond on Si, backed by three Si) in a stack of Si₂N₂O on Si(001), by the molecule", "the step X–H + H₂O → X–OH + H₂ (X is the site's own atom), at the dangling bonds in a stack of Si₂N₂O on Si(001)"], "model": "The clean cell has 244 atoms and is 11.5 × 11.5 Å in the plane. It repeats 18 Å of Si and 10 Å of amorphous Si₂N₂O, with no vacuum. In the plane the Si has r²SCAN's lattice constant (a = 5.444 Å). The film is one small, fully bonded network of about 2.9 g/cm³, which stands in for the glass. The channel's atoms with one, two and three bonds to O or N number 2, 6 and 1 at interface 1, and 2, 6 and 1 at interface 2. The cell is one of 48 networks that were annealed by switching bonds under a model of springs, with eight H atoms on chosen sorts of site. The learned potential PET-MAD relaxed the lowest, and r²SCAN chose among eight for a low energy, a clean gap, a small field in the channel and a usual density. The first choice broke bonds as it aged, and this is a later one. The cell was aged until 47 anneals and pushes with PET-MAD proposed nothing that r²SCAN put 0.01 eV lower. r²SCAN then relaxed its atoms and its period. A real interface has many local structures, and this is only one.", "method": "Plane-wave PAW DFT in our DFT code, with waves that fade out about a cutoff of 510 eV and end at 561, the one k-point (¼, ¼, ¼) and 0.01 eV of Gaussian smearing. A model of springs sketched routes for this step, with its possible partners and the sides from which they meet. PET-MAD and another learned potential followed those, and proposed 2 routes. The meta-GGA r²SCAN took a single point at each one's top, and relaxed the ends of each, with all atoms free in a fixed lattice. It ran a climbing-image nudged elastic band of five inner images on 1 of them. The screened hybrid HSE06 then relaxed that route's ends and band again. The values in the double range-separated hybrid HISS are single points on HSE06's structures. The values in r²SCAN+rVV10 and the GGA RPBE are single points on r²SCAN's structures. The periodic images of each stage's fitted dipole are removed by this study's own model of layered dielectrics. Every functional's start, top and end were solved with a search for lower electronic states. This is one step at one site of one model, and another mechanism can be lower. The energies have no vibrations, tunnelling or temperature.", "known_errors": "Against 10 measured activation energies of H₂'s reaction with dangling bonds and of the H's loss, with zero-point terms, HSE06 was 0.35 eV off on average (16% of their size). That missed our marks, but beat predicting no change between like cases. The others' mean misses were: HISS 0.36 eV (17%), r²SCAN 0.39 eV (18%). At the Si and Ge of a channel, its barriers counted from H₂ in the gas were on average 0.33 eV too low (21%), and its energies to free an H atom 0.48 eV too high (18%). Some of the measured barriers count from H₂ dissolved in the oxide, which could move that first error by 0.1 eV (6%) either way. Those are all in Si, SiGe, SiC or SiO₂, and no other material's, passivant's or step's energy was checked. In 162 cases drawn at random, a wider search from another seed found a top over 0.1 eV lower in r²SCAN for 11, by up to 1.05 eV (65% of its barrier). In 124 cases, VASP's r²SCAN barrier on the same structures differed by 0.01 eV on average (0.9%).", "notes": ["In r²SCAN the step between the relaxed ends differs from its name, as N152–Si209 also forms.", "The two paths differ in whether N152–Si209 changes, so some of the functionals' spread may come from that."], "conventions": "The reaction energy is the end's less the start's. Each is this route's own local minimum, with the reactants or the products side by side, and their lowest form can lie well under it. Atoms keep their numbers in the clean stack, but for added ones and the site's own H, which follow those, and z runs across the layers. Each near atom is given in one periodic image, so a bond may cross the cell's edge. An IAO charge is an atom's charge in our DFT code's intrinsic atomic orbitals.", "bonds_in_HSE06": {"broken": ["Si8–H245", "O246–H248"], "formed": ["Si8–O246", "H245–H248"]}, "barrier_eV": {"HSE06": 1.24, "HISS": 1.46, "r²SCAN": 1.27, "r²SCAN+rVV10": 1.27, "RPBE": 1.06}, "reverse_barrier_eV": {"HSE06": 1.19, "HISS": 1.39, "r²SCAN": 1.23, "r²SCAN+rVV10": 1.21, "RPBE": 1.07}, "reaction_energy_eV": {"HSE06": 0.04, "HISS": 0.07, "r²SCAN": 0.04, "r²SCAN+rVV10": 0.06, "RPBE": 0.0}, "eV over the neutral passivated site alone and H₂O in the gas": {"start": {"HSE06": 0.56, "HISS": 0.47, "r²SCAN": 0.33, "r²SCAN+rVV10": 0.09, "RPBE": 1.12}, "top": {"HSE06": 1.79, "HISS": 1.93, "r²SCAN": 1.6, "r²SCAN+rVV10": 1.36, "RPBE": 2.18}, "end": {"HSE06": 0.6, "HISS": 0.54, "r²SCAN": 0.37, "r²SCAN+rVV10": 0.15, "RPBE": 1.12}}, "agreement_of_the_functionals": {"spread_of_the_barrier": "0.40 eV, or 32% of HSE06's barrier", "all_give_the_reaction_energy_one_sign": false}, "paths": {"HSE06": {"distance_along_it_angstrom": [0.0, 2.1, 3.9, 5.92, 7.73, 9.1, 10.32], "uncorrected_energy_eV": [0.0, 0.32, 0.85, 1.12, 1.15, 1.23, 0.04], "lengths_angstrom": {"Si8–H245": [1.48, 1.48, 1.47, 1.56, 2.2, 2.62, 2.4], "Si8–O246": [3.79, 3.09, 2.45, 1.82, 1.77, 1.76, 1.65], "H245–H248": [4.38, 2.97, 2.49, 2.17, 2.59, 1.34, 0.75], "O246–H248": [0.96, 0.96, 0.97, 0.97, 1.0, 1.06, 2.12]}}, "r²SCAN": {"distance_along_it_angstrom": [0.0, 1.91, 3.33, 5.74, 7.67, 9.12, 10.4], "uncorrected_energy_eV": [0.0, 0.36, 0.55, 1.18, 1.19, 1.27, 0.03], "lengths_angstrom": {"Si8–H245": [1.48, 1.48, 1.47, 1.53, 1.88, 2.65, 2.41], "Si8–O246": [3.77, 3.17, 2.78, 1.83, 1.77, 1.77, 1.65], "N152–Si209": [2.5, 2.44, 2.28, 2.33, 2.51, 2.01, 2.14], "H245–H248": [4.36, 3.07, 2.59, 2.23, 2.49, 1.38, 0.74], "O246–H248": [0.97, 0.96, 0.98, 0.98, 1.0, 1.06, 2.12]}}}, "hydrogen's_vibrations_in_r²SCAN": {"moving_atoms_with_all_others_held": ["H245", "H248"], "harmonic_modes_per_cm": {"start": [445, 584, 681, 1214, 2229, 3594], "top": ["483i", 824, 906, 1170, 1285, 2183], "end": [336, 407, 513, 602, 826, 4289]}, "zero_point_energy_to_add_eV": {"barrier": {"H": -0.147, "D": -0.104}, "reverse_barrier": {"H": -0.037, "D": -0.027}, "reaction_energy": {"H": -0.11, "D": -0.078}}}, "rates": {"about": "Estimates as (kT/h) exp(−barrier/kT), with any zero-point term above, and with no entropy or tunnelling. They are for atoms that already lie as at that end, so the supply of a reactant isn't in them. A barrier under 0.15 eV has none, nor has a path with no top between its ends, or an end that is held or that lies over a dip. The isotope ratio is from the harmonic partition functions of the modes above. An error of 0.1 eV is a factor of 18 at 125 °C, and of 6 at 400 °C.", "forward at 125 °C": {"log10_per_second": {"HSE06": -0.9, "HISS": -3.7, "r²SCAN": -1.3, "r²SCAN+rVV10": -1.3, "RPBE": 1.4}, "spread_in_decades": 5.1, "rate_over_that_with_D_for_every_moving_H": 4.4}, "forward at 400 °C": {"log10_per_second": {"HSE06": 5.0, "HISS": 3.3, "r²SCAN": 4.7, "r²SCAN+rVV10": 4.7, "RPBE": 6.3}, "spread_in_decades": 3.0, "rate_over_that_with_D_for_every_moving_H": 2.6}, "reverse at 125 °C": {"log10_per_second": {"HSE06": -1.7, "HISS": -4.2, "r²SCAN": -2.2, "r²SCAN+rVV10": -1.9, "RPBE": -0.2}, "spread_in_decades": 4.0, "rate_over_that_with_D_for_every_moving_H": 2.3}, "reverse at 400 °C": {"log10_per_second": {"HSE06": 4.5, "HISS": 3.0, "r²SCAN": 4.2, "r²SCAN+rVV10": 4.4, "RPBE": 5.4}, "spread_in_decades": 2.4, "rate_over_that_with_D_for_every_moving_H": 2.1}}, "electrons_in_HSE06": {"gap of Si, eV": 1.13, "start": {"iao_charges": {"H245": -0.09, "O246": -0.73, "H247": 0.39, "H248": 0.39, "Si8": 0.1}}, "top": {"iao_charges": {"H245": -0.34, "O246": -0.65, "H247": 0.4, "H248": 0.33, "Si8": 0.43}}, "end": {"iao_charges": {"H245": -0.05, "O246": -0.82, "H247": 0.38, "H248": 0.07, "Si8": 0.54}}}, "ends_in_HSE06": {"start": [{"atom": "H245", "bonds_angstrom": {"Si8": 1.477}}, {"atom": "O246", "bonds_angstrom": {"H248": 0.964, "H247": 0.966}, "bond_angles_degrees": [108.6]}, {"atom": "H247", "bonds_angstrom": {"O246": 0.966}}, {"atom": "H248", "bonds_angstrom": {"O246": 0.964}}, {"atom": "Si8", "bonds_angstrom": {"H245": 1.477, "Si16": 2.37, "Si17": 2.38, "Si2": 2.446}, "bond_angles_degrees": [104.0, 107.4, 110.2, 110.6, 111.0, 113.6]}], "end": [{"atom": "H245", "bonds_angstrom": {"H248": 0.747}}, {"atom": "O246", "bonds_angstrom": {"H247": 0.977, "Si8": 1.651}, "bond_angles_degrees": [113.5]}, {"atom": "H247", "bonds_angstrom": {"O246": 0.977}}, {"atom": "H248", "bonds_angstrom": {"H245": 0.747}}, {"atom": "Si8", "bonds_angstrom": {"O246": 1.651, "Si16": 2.341, "Si17": 2.377, "Si2": 2.476}, "bond_angles_degrees": [103.1, 105.4, 109.8, 111.1, 112.7, 114.5]}]}, "near_atoms_in_HSE06_angstrom": {"start": {"H248": [2.89, 2.99, -0.5], "O246": [2.07, 2.95, 0.01], "H245": [-0.81, 0.82, 0.37], "H247": [1.39, 2.54, -0.54], "Si8": [-0.41, 0.69, 1.78], "O244": [-1.94, -0.65, -1.06], "Si192": [2.23, -0.4, -1.43], "N144": [2.72, 0.21, 0.11], "Si2": [2.04, 0.62, 1.69], "N160": [1.57, 0.86, -2.43], "N152": [1.41, -1.86, -1.46], "Si194": [1.5, -2.94, -0.04], "Si208": [-3.15, 0.37, -0.7], "O242": [-0.44, 3.16, -1.01], "Si205": [-1.64, -1.4, -2.47], "Si17": [-1.28, -1.24, 2.86], "N130": [-0.06, -3.34, 0.39], "O226": [-2.76, 1.86, -1.18], "O240": [-3.56, 0.37, 0.86], "Si181": [-1.64, 2.7, -2.02], "Si7": [-1.4, -3.19, 1.49], "Si16": [-1.14, 2.58, 3.01], "Si198": [4.25, 0.55, -0.65], "Si175": [2.92, 1.95, -2.7], "Si10": [2.53, 2.67, 2.85], "H176": [2.51, 3.31, -2.46], "N154": [0.37, 4.76, 0.94], "Si214": [0.12, 4.72, -0.75], "O232": [4.12, 1.94, -1.54], "Si9": [-1.22, 4.58, 1.76], "O243": [1.25, 4.91, -1.87], "Si4": [2.01, 4.71, 1.62], "O229": [3.14, 5.25, 0.53]}, "top, those over 0.1 Å from the start": {"H248": [0.0, 0.0, 0.0], "O246": [-0.56, 0.86, 0.27], "H245": [0.71, -1.07, 0.38], "H247": [-0.3, 1.73, -0.17], "Si8": [-0.29, 0.71, 2.01], "O244": [-2.01, -0.73, -1.07], "N144": [2.72, 0.31, 0.08], "N152": [1.57, -1.97, -1.67], "Si194": [1.46, -2.8, -0.01], "H176": [2.37, 3.31, -2.37], "N154": [0.41, 4.61, 0.93]}, "end, those over 0.1 Å from the start": {"H248": [-0.04, -0.75, -0.02], "O246": [-1.02, 1.09, 0.39], "H245": [0.42, -0.98, 0.52], "H247": [-0.67, 1.92, 0.02], "Si8": [-0.46, 0.77, 1.91], "N152": [1.53, -2.0, -1.58], "O226": [-2.83, 1.85, -1.33], "Si16": [-1.16, 2.63, 3.14], "H176": [2.32, 3.27, -2.37], "N154": [0.42, 4.6, 0.92]}}, "run_times": ["r²SCAN relaxation in our DFT code (244 atoms): 43 s on 16 vCPUs (AMD EPYC).", "r²SCAN single point with a search for lower states in our DFT code (244 atoms): 87 s on 16 vCPUs (AMD EPYC).", "sketches of the reaction's routes from a model of springs: 4 s on 2 vCPUs (AMD EPYC).", "searches for saddles and their ends with a learned potential, and not DFT (247 atoms): 54 s on one shared H100.", "r²SCAN single point in our DFT code, 2 runs (247 atoms): 54 to 80 s each on 16 vCPUs (AMD EPYC 9755, Intel Xeon).", "r²SCAN relaxation of a reaction's end in our DFT code, 4 runs (247 atoms): 153 to 406 s each on 16 vCPUs (Intel Xeon).", "search of the reaction's routes with the learned potential PET-MAD (247 atoms): 915 s on 16 vCPUs (AMD EPYC).", "r²SCAN elastic band in our DFT code (247 atoms): 2,464 s on 16 vCPUs (Intel Xeon).", "r²SCAN single point with a search for lower states in our DFT code, 3 runs (247 atoms): 11 to 13 s each on one H100.", "HSE06 relaxation in our DFT code (244 atoms): 251 s on 16 vCPUs (AMD EPYC).", "HSE06 single point with a search for lower states in our DFT code (244 atoms): 364 s on 32 vCPUs (AMD EPYC).", "HSE06 relaxation of a reaction's end in our DFT code, 2 runs (247 atoms): 15 to 21 s each on one H100.", "HSE06 elastic band in our DFT code (247 atoms): 144 s on one H100.", "HSE06 single point with a search for lower states in our DFT code, 3 runs (247 atoms): 30 to 33 s each on one H100.", "HISS single point with a search for lower states in our DFT code, 3 runs (247 atoms): 44 to 56 s each on one H100.", "HISS single point with a search for lower states in our DFT code (244 atoms): 365 s on 32 vCPUs (AMD EPYC).", "RPBE single point with a search for lower states in our DFT code, 3 runs (247 atoms): 9 to 10 s each on one H100.", "RPBE single point with a search for lower states in our DFT code (244 atoms): 56 s on 16 vCPUs (AMD EPYC).", "r²SCAN+rVV10 single point with a search for lower states in our DFT code, 3 runs (247 atoms): 11 to 13 s each on one H100.", "r²SCAN+rVV10 single point with a search for lower states in our DFT code (244 atoms): 101 s on 16 vCPUs (AMD EPYC).", "r²SCAN displacements of hydrogen in our DFT code, 3 runs (247 atoms): 235 to 390 s each on 16 vCPUs (AMD EPYC, Intel Xeon)."]}